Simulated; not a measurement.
{"material": "Al0.67Sc0.33N with Lu on 16.7% of the cation sites, stress-free", "series": ["Wurtzites with 8 Lu on cation sites, in a cell of 48 formula units, stress-free: the host changes", "Al0.67Sc0.33N with 8 X on cation sites, in a cell of 48 formula units, stress-free: the element X changes", "Al0.67Sc0.33N with n Lu on cation sites, in a cell of 48 formula units, stress-free: the number n changes"], "method": "Plane-wave PAW DFT in our DFT code, with static nuclei, in a neutral periodic cell of 48 formula units, Al24Sc16Lu8N48. Structures were searched with the learned potential PET-MAD, which also proposed the steps, and relaxed on r²SCAN+rVV10's forces at the k-point (¼, ¼, ¼). Values in r²SCAN, PBEsol and LDA are each relaxed again in that functional, on its own lattice, and HSE06's are single points on the r²SCAN+rVV10 structures. Energies, gaps and charges are taken on four k-points that include Γ, after a search for lower electronic states, which also tries spin in the main method, and in the others if the gap is narrow. A gap is between the last filled and the first empty level there, a defect's included. The smooth cutoff is centred at 570 eV, or 510 eV in HSE06. The cell's size and c/a are free, and it keeps its hexagonal shape. The cations are in one fixed quasi-random arrangement. Coordinations are Hoppe's effective ones, with their weighted bond lengths. The dopants' and vacancies' sites aren't searched again in the reversed state, so it can differ in energy. Uniform reversal is a climbing elastic band on which the columns of atoms along c are held in step. The atoms are otherwise free. A barrier is its top over the starting state. That top wasn't tested for a second unstable direction, so a lower way may lie beside it. The polarisation is half the charge that a reversal moves along c, by Berry phases. Those phases, and the images' and the reversed state's energies, are at (¼, ¼, ¼). The steepest slope is the field along c at which the band's own path would run downhill throughout. Nothing is relaxed in a field, so it only estimates the intrinsic coercive field. Real films switch by nuclei and moving walls, at lower fields. The free path holds no atoms, and its barrier depends on the cell's size. It was searched with PET-MAD, on which its way between the saddles rests. The other methods have only the saddle that is highest in the main one.", "known_errors": ["The checks against measurements give mean differences, for r²SCAN+rVV10 unless another method is named. Our marks were set beforehand. A value's is in brackets, and changes between compositions or stresses have to be within 50% of their size, with 80% going the right way.", "The polarisation, against the remanent one of AlScN, AlBN, AlYN, AlGdN, GaScN and ZnMgO films: 7% off on 15 values (mark 10%); the changes are 37% off; 6 of 6 go the right way. This met our marks.", "The steepest slope of a uniform reversal's energy against its polarisation, in stress-free cells, against alloy films' coercive fields: 4.0 times as large on 9 values (mark 50%). This missed our marks. In clamped AlScN it's 6 times. Films switch by nuclei and moving walls.", "That slope's relative changes, against those of coercive fields: the changes are 39% off; 12 of 14 go the right way. This met our marks.", "Barriers have no measured values. Other dopants weren't checked, nor the effects of vacancies.", "VASP's r²SCAN+rVV10 differs by 1% on 6 barriers (of 228 meV per formula unit on average).", "In undoped crystals, on 24 barriers (of 409 meV per formula unit on average), the differences from the RPA are 3% for r²SCAN+rVV10, 4% for r²SCAN, 8% for PBEsol, 4% for LDA and 2% for HSE06.", "The free path is searched twice, the second time harder, and the lower sound one is kept. ", "Our DFT code warns that the Berry phases' mesh is coarse, but 2×2×4 k-points changed 7 polarisations by 0.2% at most.", "Another quasi-random arrangement of the dopants changed 12 uniform barriers by 4% on average, and 19 meV per formula unit at most."], "starting_state": {"r²SCAN+rVV10": {"a_A": 3.39, "c_A": 4.961, "c_over_a": 1.464, "mean_u": 0.41, "least_and_most_buckling_of_a_column_A": [0.25, 0.61], "volume_per_cation_site_A3": 24.68, "by_element": {"Al": {"coordination": 3.9, "bond_A": 1.917, "bader_charge_e": 2.49}, "Sc": {"coordination": 4.0, "bond_A": 2.097, "bader_charge_e": 1.88}, "Lu": {"coordination": 4.1, "bond_A": 2.176, "bader_charge_e": 1.93}, "N": {"coordination": 3.7, "bond_A": 1.99, "bader_charge_e": -2.19}}}, "gap_eV": {"r²SCAN+rVV10": 3.23, "HSE06": 4.07}}, "uniform_reversal": {"by the layered hexagonal structure": {"motion": "Each buckled layer flattens, and buckles the other way.", "barrier_meV_per_formula_unit": {"r²SCAN+rVV10": 65.0, "r²SCAN": 74.5, "PBEsol": 36.6, "LDA": 30.4, "HSE06": 67.0}, "polarisation_uC_per_cm2": {"r²SCAN+rVV10": 89.5, "r²SCAN": 91.8, "PBEsol": 84.2, "LDA": 80.0}, "steepest_slope_as_a_field_there_and_back_MV_per_cm": {"r²SCAN+rVV10": [9.1, 9.4], "r²SCAN": [10.1, 10.3], "PBEsol": [5.7, 5.9], "LDA": [5.0, 5.2]}, "reversed_state's_energy_meV_per_formula_unit": {"r²SCAN+rVV10": -0.1, "r²SCAN": -0.2, "PBEsol": 0.2, "LDA": 0.5}, "r²SCAN+rVV10": {"anions'_mean_travel_against_the_cations_A": 0.893, "effective_charge_of_an_anion_over_that_travel_e": -3.09, "images": {"charge_switched_uC_per_cm2": [0.0, 6.3, 14.2, 24.3, 38.7, 59.8, 91.4, 120.0, 140.5, 154.8, 164.8, 172.8, 179.1], "energy_meV_per_formula_unit": [0.0, 3.4, 13.2, 27.3, 44.2, 58.4, 63.8, 59.1, 45.1, 28.0, 13.5, 3.4, -0.1], "largest_force_left_eV_per_A": 0.03}}, "top": {"r²SCAN+rVV10": {"a_A": 3.52, "c_A": 4.431, "c_over_a": 1.259, "mean_u": 0.5017, "least_and_most_buckling_of_a_column_A": [-0.01, 0.0], "volume_per_cation_site_A3": 23.77, "by_element": {"Al": {"coordination": 4.3, "bond_A": 1.987, "bader_charge_e": 2.5}, "Sc": {"coordination": 4.8, "bond_A": 2.133, "bader_charge_e": 1.88}, "Lu": {"coordination": 4.9, "bond_A": 2.203, "bader_charge_e": 1.92}, "N": {"coordination": 4.4, "bond_A": 2.06, "bader_charge_e": -2.2}}}, "gap_eV": {"r²SCAN+rVV10": 1.37, "HSE06": 2.17}}}}, "lowest_free_path_found": {"search": "PET-MAD relaxed 10 paths, towards 1 reversed state. The one that was kept, by its r²SCAN+rVV10 top, began as the route by the layered hexagonal structure, taken as a moving front. It has 8 high summits in PET-MAD, of which r²SCAN+rVV10 refined 2.", "barrier_meV_per_formula_unit": {"r²SCAN+rVV10": 43.1, "r²SCAN": 45.8, "PBEsol": 26.1, "HSE06": 42.1}, "r²SCAN+rVV10": {"barrier_eV_per_cell": 2.07, "barrier_over_the_lowest_uniform_one": 0.66, "columns_at_the_top": {"under a fifth of the way": 4, "on their way": 9, "over four fifths of the way": 11}}, "top": {"r²SCAN+rVV10": {"a_A": 3.451, "c_A": 4.733, "c_over_a": 1.371, "mean_u": 0.5184, "least_and_most_buckling_of_a_column_A": [-0.49, 0.47], "volume_per_cation_site_A3": 24.41, "by_element": {"Al": {"coordination": 3.9, "bond_A": 1.924, "bader_charge_e": 2.49}, "Sc": {"coordination": 4.3, "bond_A": 2.122, "bader_charge_e": 1.89}, "Lu": {"coordination": 4.5, "bond_A": 2.206, "bader_charge_e": 1.94}, "N": {"coordination": 3.8, "bond_A": 2.006, "bader_charge_e": -2.19}}}, "gap_eV": {"r²SCAN+rVV10": 2.01, "HSE06": 2.81}}}, "changes": {"from": "AlN with Sc on 33.3% of the cation sites, stress-free", "the barrier to uniform reversal by the layered hexagonal structure, in meV per formula unit": {"r²SCAN+rVV10": -16.8, "r²SCAN": -16.7, "PBEsol": -16.1, "LDA": -15.6, "HSE06": -13.3, "methods_agree_on_the_sign": "yes"}, "the barrier on the lowest free path found, in meV per formula unit": {"r²SCAN+rVV10": -16.9, "r²SCAN": -12.3, "HSE06": -14.8, "methods_agree_on_the_sign": "yes among these, but there is no value in LDA"}, "the polarisation that reverses by the layered hexagonal structure, in μC/cm²": {"r²SCAN+rVV10": -21.0, "r²SCAN": -19.5, "PBEsol": -24.2, "LDA": -28.6, "methods_agree_on_the_sign": "yes"}}, "r²SCAN+rVV10_structure_at_the_top_by_the_layered_hexagonal_structure": {"cell_A": [[10.56, 0.0, 0.0], [0.0, 12.193, 0.0], [0.0, 0.0, 8.862]], "fractional_positions": {"Al": "0.0001 0.0074 0.9797; 0.1637 0.2409 0.9790; 0.9976 0.1580 0.2199; 0.9962 0.0066 0.4747; 0.9944 0.1572 0.7338; 0.1605 0.9275 0.2282; 0.0008 0.5003 0.4736; 0.0000 0.6746 0.7292; 0.1581 0.9251 0.7262; 0.3362 0.1633 0.2253; 0.4998 0.4092 0.2331; 0.5094 0.2476 0.4704; 0.3379 0.4988 0.9799; 0.4965 0.7531 0.9792; 0.4988 0.9188 0.2205; 0.4953 0.7512 0.4747; 0.4964 0.9171 0.7340; 0.8397 0.2393 0.9842; 0.6699 0.1656 0.2219; 0.8322 0.2400 0.4697; 0.6725 0.1630 0.7336; 0.8360 0.9283 0.2233; 0.6642 0.4932 0.4697; 0.8415 0.9272 0.7317", "Sc": "0.1729 0.4085 0.2223; 0.0018 0.4989 0.9793; 0.1651 0.7615 0.9744; 0.1648 0.7616 0.4806; 0.3279 0.9979 0.9806; 0.5016 0.2479 0.9857; 0.3353 0.9962 0.4741; 0.3374 0.1624 0.7287; 0.5026 0.4073 0.7191; 0.3358 0.6717 0.2243; 0.3389 0.5015 0.4720; 0.3324 0.6727 0.7292; 0.6673 0.0012 0.9778; 0.8356 0.4026 0.2318; 0.8322 0.7645 0.9765; 0.6573 0.6713 0.2285", "Lu": "0.1612 0.2394 0.4739; 0.1664 0.4156 0.7289; 0.9996 0.6717 0.2272; 0.6644 0.0050 0.4777; 0.8386 0.4036 0.7216; 0.6649 0.4953 0.9840; 0.8314 0.7577 0.4796; 0.6624 0.6703 0.7266", "N": "0.9985 0.0015 0.2246; 0.1658 0.2318 0.2183; 0.9821 0.1585 0.4732; 0.1586 0.4202 0.4727; 0.0004 0.0026 0.7320; 0.1524 0.2344 0.7368; 0.0003 0.1649 0.9834; 0.1783 0.4094 0.9815; 0.0021 0.4951 0.2278; 0.1711 0.7706 0.2278; 0.0028 0.6586 0.4840; 0.1522 0.9334 0.4768; 0.9992 0.5177 0.7265; 0.1553 0.7647 0.7274; 0.9985 0.6716 0.9734; 0.1520 0.9296 0.9796; 0.3336 0.0014 0.2272; 0.5017 0.2455 0.2305; 0.3532 0.1680 0.4733; 0.5092 0.4060 0.4705; 0.3308 0.9897 0.7286; 0.5159 0.2372 0.7270; 0.3258 0.1689 0.9822; 0.4863 0.4152 0.9838; 0.3461 0.4952 0.2273; 0.4965 0.7647 0.2246; 0.3387 0.6747 0.4771; 0.4971 0.9031 0.4764; 0.3413 0.5030 0.7277; 0.4935 0.7650 0.7318; 0.3394 0.6627 0.9785; 0.4969 0.9083 0.9805; 0.6639 0.0021 0.2235; 0.8363 0.2308 0.2270; 0.6690 0.1818 0.4707; 0.8389 0.4097 0.4720; 0.6645 0.0003 0.7334; 0.8349 0.2243 0.7294; 0.6791 0.1710 0.9864; 0.8418 0.3968 0.9817; 0.6590 0.4901 0.2375; 0.8247 0.7704 0.2248; 0.6487 0.6589 0.4722; 0.8465 0.9309 0.4799; 0.6661 0.4937 0.7184; 0.8443 0.7663 0.7323; 0.6555 0.6758 0.9818; 0.8450 0.9332 0.9775"}}, "notes_on_the_results": {"doubts": ["In LDA no saddle was found near the free path's top, so it has no value there."]}, "run_times": ["one route's r²SCAN+rVV10 relaxations and elastic bands in our DFT code, with starts and steps from PET-MAD (96 atoms): 729 s on 8 vCPUs (AMD EPYC).", "a search for paths with PET-MAD, and its r²SCAN+rVV10 saddles in our DFT code, 2 runs (96 atoms): 2,925 to 7,908 s each on 16 vCPUs (AMD EPYC).", "r²SCAN+rVV10 single points in our DFT code, with a search for lower electronic states and Bader charges (96 atoms): 808 s on 16 vCPUs (AMD EPYC).", "the phases, bands and saddle relaxed again in r²SCAN, in our DFT code, with steps from PET-MAD (96 atoms): 841 s on 8 vCPUs (AMD EPYC).", "r²SCAN single points in our DFT code, with a search for lower electronic states (96 atoms): 273 s on 16 vCPUs (AMD EPYC).", "the phases, bands and saddle relaxed again in PBEsol, in our DFT code, with steps from PET-MAD (96 atoms): 657 s on 8 vCPUs (AMD EPYC).", "PBEsol single points in our DFT code, with a search for lower electronic states (96 atoms): 147 s on 16 vCPUs (AMD EPYC).", "the phases, bands and saddle relaxed again in LDA, in our DFT code, with steps from PET-MAD (96 atoms): 795 s on 8 vCPUs (AMD EPYC).", "LDA single points in our DFT code, with a search for lower electronic states (96 atoms): 113 s on 16 vCPUs (AMD EPYC).", "HSE06 single points in our DFT code, with a search for lower electronic states (96 atoms): 128 s on one H200.", "r²SCAN+rVV10 single points in our DFT code, with a search for lower electronic states and Berry phases (96 atoms): 387 s on 16 vCPUs (AMD EPYC).", "r²SCAN single points in our DFT code, with a search for lower electronic states and Berry phases (96 atoms): 350 s on 16 vCPUs (AMD EPYC).", "PBEsol single points in our DFT code, with a search for lower electronic states and Berry phases (96 atoms): 100 s on 16 vCPUs (AMD EPYC).", "LDA single points in our DFT code, with a search for lower electronic states and Berry phases (96 atoms): 64 s on 16 vCPUs (AMD EPYC)."]}